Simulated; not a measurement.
{"material": "amorphous Sr₀.₆Hf₀.₄O₁.₄ on 4H-SiC", "family": "amorphous insulators on GaN and silicon carbide", "design": {"channel": "4H-SiC", "host": "Sr", "guest": "Hf", "share": 0.4, "nitrogen": 0}, "what": "one periodic stack of amorphous Sr₀.₆Hf₀.₄O₁.₄ and 4H-SiC(0001), with two interfaces", "formula": "Hf16Sr24C120H24O68Si120", "method": "Quenched from the melt with the learned potential PET-MAD, and partly relaxed in r²SCAN with the channel's inner planes held. The barriers use this stack's line-up, HSE06 edges for the channel, and dielectric-dependent PBE0 edges for the vibrating glass. The channel is two mirrored halves, whose backs are capped with hydrogen and face each other across a gap.", "check_against_measurements": {"summary": "Barriers for holes were compared with 18 photoemission values from three groups, mostly of simple oxides on GaN. A change of insulator within one group's values was 0.63 eV off, against 1.03 eV for predicting no change, but among the metal oxides alone it was hardly better than predicting no change. Barriers for electrons failed the same check (1.6 eV off, no better than no change), and oxynitrides, the interface's own dipole and the other properties are unchecked.", "properties": {"barrier for holes": {"bar": "missed, with an error in a change of 0.63 eV, where 0.5 was allowed and predicting no change gives 1.03", "least_change_taken_as_resolved": "0.65 eV"}}, "failed": {"barrier for electrons": "an error in a change of 1.63 eV, against a bar of 0.50 and 1.60 for predicting no change"}}, "known_limit": "Against 12 measured cases on GaN and SiC, ten of this method's conduction edges were within about 0.8 eV, as often high as low. MgO's was about 3 eV too low, and that of an oxide of Al and Ti 1.5 eV too high. So a change in the barrier for electrons between insulators was no better than predicting none.", "caveats": ["By our own rule, a cell is partly crystallised if its cations' strongest Bragg peak is over half a perfect crystal's. Glassy ones have 0.15 to 0.4 of it, and some lie between.", "The hybrid's gaps of these glasses can miss those of real films by about 2 eV either way. Silica's is 9.9 eV against a measured 8.9 (Afanas'ev and Stesmans, 2000), and MgO's barriers on GaN are 2.3 eV for holes and 0.1 for electrons, against a measured 1.2 and 2.8 (Supardan and colleagues, 2019)."], "quench_ps": 13.8, "partly_crystallised": false, "strongest_bragg_peak_of_the_cations": 0.308, "barriers_ev": {"electrons": -0.72, "holes": 3.154}, "r2scan_gap_at_one_k_point_ev": 0.756, "largest_force_left_ev_angstrom": 0.286, "structure_from_learned_potential": {"lattice_angstrom": [[9.228, 5.328, 0.0], [-9.228, 5.328, 0.0], [0.0, 0.0, 48.604]], "sites_fractional": [["Si", 0.0045, 0.4994, 0.5643], ["Si", 0.1717, 0.8344, 0.5649], ["Si", 0.0118, 0.001, 0.5651], ["Si", 0.1547, 0.3222, 0.5634], ["Si", 0.3326, 0.6638, 0.5661], ["Si", 0.3354, 0.1702, 0.563], ["Si", 0.5018, 0.5043, 0.5654], ["Si", 0.6707, 0.8379, 0.5671], ["Si", 0.4999, 0.0029, 0.5632], ["Si", 0.6681, 0.3364, 0.5554], ["Si", 0.8363, 0.6686, 0.5659], ["Si", 0.8313, 0.1779, 0.5643], ["C", 0.1698, 0.6683, 0.5514], ["C", 0.3342, 0.0018, 0.5506], ["C", 0.169, 0.1652, 0.5497], ["C", 0.33, 0.4958, 0.5522], ["C", 0.5018, 0.8343, 0.5524], ["C", 0.5015, 0.3376, 0.5505], ["C", 0.6698, 0.6709, 0.5523], ["C", 0.8392, 0.0068, 0.554], ["C", 0.6645, 0.1672, 0.5491], ["C", 0.8363, 0.5026, 0.551], ["C", 0.0027, 0.8319, 0.5515], ["C", 0.9969, 0.3338, 0.5495], ["Si", 0.1678, 0.6671, 0.5127], ["Si", 0.3325, 0.9993, 0.512], ["Si", 0.1664, 0.1658, 0.5118], ["Si", 0.3326, 0.4997, 0.513], ["Si", 0.5, 0.8326, 0.513], ["Si", 0.4992, 0.3343, 0.5112], ["Si", 0.6672, 0.6683, 0.5131], ["Si", 0.8348, 0.0012, 0.5134], ["Si", 0.6665, 0.1659, 0.5106], ["Si", 0.8349, 0.5017, 0.5115], ["Si", 0.0004, 0.8332, 0.5127], ["Si", 0.9997, 0.3333, 0.5117], ["C", 0.1667, 0.5, 0.4992], ["C", 0.3333, 0.8333, 0.4992], ["C", 0.1667, 1.0, 0.4992], ["C", 0.3333, 0.3333, 0.4992], ["C", 0.5, 0.6667, 0.4992], ["C", 0.5, 0.1667, 0.4992], ["C", 0.6667, 0.5, 0.4992], ["C", 0.8333, 0.8333, 0.4992], ["C", 0.6667, 1.0, 0.4992], ["C", 0.8333, 0.3333, 0.4992], ["C", 0.0, 0.6667, 0.4992], ["C", 0.0, 0.1667, 0.4992], ["Si", 0.1667, 0.5, 0.4602], ["Si", 0.3333, 0.8333, 0.4602], ["Si", 0.1667, 1.0, 0.4602], ["Si", 0.3333, 0.3333, 0.4602], ["Si", 0.5, 0.6667, 0.4602], ["Si", 0.5, 0.1667, 0.4602], ["Si", 0.6667, 0.5, 0.4602], ["Si", 0.8333, 0.8333, 0.4602], ["Si", 0.6667, 1.0, 0.4602], ["Si", 0.8333, 0.3333, 0.4602], ["Si", 0.0, 0.6667, 0.4602], ["Si", 0.0, 0.1667, 0.4602], ["C", 0.1667, 0.6667, 0.4472], ["C", 0.3333, 0.0, 0.4472], ["C", 0.1667, 0.1667, 0.4472], ["C", 0.3333, 0.5, 0.4472], ["C", 0.5, 0.8333, 0.4472], ["C", 0.5, 0.3333, 0.4472], ["C", 0.6667, 0.6667, 0.4472], ["C", 0.8333, 0.0, 0.4472], ["C", 0.6667, 0.1667, 0.4472], ["C", 0.8333, 0.5, 0.4472], ["C", 0.0, 0.8333, 0.4472], ["C", 0.0, 0.3333, 0.4472], ["Si", 0.1667, 0.6667, 0.4084], ["Si", 0.3333, 0.0, 0.4084], ["Si", 0.1667, 0.1667, 0.4084], ["Si", 0.3333, 0.5, 0.4084], ["Si", 0.5, 0.8333, 0.4084], ["Si", 0.5, 0.3333, 0.4084], ["Si", 0.6667, 0.6667, 0.4084], ["Si", 0.8333, 0.0, 0.4084], ["Si", 0.6667, 0.1667, 0.4084], ["Si", 0.8333, 0.5, 0.4084], ["Si", 0.0, 0.8333, 0.4084], ["Si", 0.0, 0.3333, 0.4084], ["C", 1.0, 0.5, 0.3956], ["C", 0.1667, 0.8333, 0.3956], ["C", 0.0, 0.0, 0.3956], ["C", 0.1667, 0.3333, 0.3956], ["C", 0.3333, 0.6667, 0.3956], ["C", 0.3333, 0.1667, 0.3956], ["C", 0.5, 0.5, 0.3956], ["C", 0.6667, 0.8333, 0.3956], ["C", 0.5, 1.0, 0.3956], ["C", 0.6667, 0.3333, 0.3956], ["C", 0.8333, 0.6667, 0.3956], ["C", 0.8333, 0.1667, 0.3956], ["Si", 1.0, 0.5, 0.3566], ["Si", 0.1667, 0.8333, 0.3566], ["Si", 0.0, 0.0, 0.3566], ["Si", 0.1667, 0.3333, 0.3566], ["Si", 0.3333, 0.6667, 0.3566], ["Si", 0.3333, 0.1667, 0.3566], ["Si", 0.5, 0.5, 0.3566], ["Si", 0.6667, 0.8333, 0.3566], ["Si", 0.5, 1.0, 0.3566], ["Si", 0.6667, 0.3333, 0.3566], ["Si", 0.8333, 0.6667, 0.3566], ["Si", 0.8333, 0.1667, 0.3566], ["C", 0.1667, 0.6667, 0.3436], ["C", 0.3333, 0.0, 0.3436], ["C", 0.1667, 0.1667, 0.3436], ["C", 0.3333, 0.5, 0.3436], ["C", 0.5, 0.8333, 0.3436], ["C", 0.5, 0.3333, 0.3436], ["C", 0.6667, 0.6667, 0.3436], ["C", 0.8333, 0.0, 0.3436], ["C", 0.6667, 0.1667, 0.3436], ["C", 0.8333, 0.5, 0.3436], ["C", 0.0, 0.8333, 0.3436], ["C", 0.0, 0.3333, 0.3436], ["H", 0.1667, 0.6667, 0.3216], ["H", 0.3333, 0.0, 0.3216], ["H", 0.1667, 0.1667, 0.3216], ["H", 0.3333, 0.5, 0.3216], ["H", 0.5, 0.8333, 0.3216], ["H", 0.5, 0.3333, 0.3216], ["H", 0.6667, 0.6667, 0.3216], ["H", 0.8333, 0.0, 0.3216], ["H", 0.6667, 0.1667, 0.3216], ["H", 0.8333, 0.5, 0.3216], ["H", 0.0, 0.8333, 0.3216], ["H", 0.0, 0.3333, 0.3216], ["Si", 0.9967, 0.5005, 0.9983], ["Si", 0.167, 0.8375, 0.9985], ["Si", 0.0083, 0.005, 0.0001], ["Si", 0.1629, 0.3356, 0.9978], ["Si", 0.3294, 0.6653, 0.0013], ["Si", 0.3372, 0.1679, 0.0], ["Si", 0.4977, 0.4993, 0.999], ["Si", 0.6629, 0.832, 0.0005], ["Si", 0.4963, 0.9963, 0.9998], ["Si", 0.6672, 0.3315, 0.0005], ["Si", 0.8351, 0.6721, 0.9984], ["Si", 0.8284, 0.1559, 0.9987], ["C", 0.1636, 0.6668, 0.0125], ["C", 0.3335, 0.0005, 0.0131], ["C", 0.1717, 0.1731, 0.0127], ["C", 0.3319, 0.499, 0.0125], ["C", 0.4979, 0.8325, 0.0133], ["C", 0.5021, 0.3361, 0.0126], ["C", 0.6644, 0.6656, 0.0122], ["C", 0.8335, 0.995, 0.0129], ["C", 0.6647, 0.1634, 0.0127], ["C", 0.8317, 0.5018, 0.012], ["C", 0.0008, 0.8345, 0.0128], ["C", 0.995, 0.331, 0.0117], ["Si", 0.1656, 0.6666, 0.0514], ["Si", 0.3331, 0.9999, 0.0516], ["Si", 0.1677, 0.1682, 0.0514], ["Si", 0.3328, 0.4991, 0.0515], ["Si", 0.4997, 0.8335, 0.052], ["Si", 0.5003, 0.3341, 0.0516], ["Si", 0.6664, 0.6664, 0.0514], ["Si", 0.8335, 0.9991, 0.0516], ["Si", 0.6665, 0.1662, 0.0515], ["Si", 0.8334, 0.5006, 0.0512], ["Si", 0.0001, 0.8333, 0.0514], ["Si", 0.9991, 0.3329, 0.0509], ["C", 0.1667, 0.5, 0.0646], ["C", 0.3333, 0.8333, 0.0646], ["C", 0.1667, 1.0, 0.0646], ["C", 0.3333, 0.3333, 0.0646], ["C", 0.5, 0.6667, 0.0646], ["C", 0.5, 0.1667, 0.0646], ["C", 0.6667, 0.5, 0.0646], ["C", 0.8333, 0.8333, 0.0646], ["C", 0.6667, 1.0, 0.0646], ["C", 0.8333, 0.3333, 0.0646], ["C", 0.0, 0.6667, 0.0646], ["C", 0.0, 0.1667, 0.0646], ["Si", 0.1667, 0.5, 0.1036], ["Si", 0.3333, 0.8333, 0.1036], ["Si", 0.1667, 1.0, 0.1036], ["Si", 0.3333, 0.3333, 0.1036], ["Si", 0.5, 0.6667, 0.1036], ["Si", 0.5, 0.1667, 0.1036], ["Si", 0.6667, 0.5, 0.1036], ["Si", 0.8333, 0.8333, 0.1036], ["Si", 0.6667, 1.0, 0.1036], ["Si", 0.8333, 0.3333, 0.1036], ["Si", 0.0, 0.6667, 0.1036], ["Si", 0.0, 0.1667, 0.1036], ["C", 0.1667, 0.6667, 0.1166], ["C", 0.3333, 0.0, 0.1166], ["C", 0.1667, 0.1667, 0.1166], ["C", 0.3333, 0.5, 0.1166], ["C", 0.5, 0.8333, 0.1166], ["C", 0.5, 0.3333, 0.1166], ["C", 0.6667, 0.6667, 0.1166], ["C", 0.8333, 0.0, 0.1166], ["C", 0.6667, 0.1667, 0.1166], ["C", 0.8333, 0.5, 0.1166], ["C", 0.0, 0.8333, 0.1166], ["C", 0.0, 0.3333, 0.1166], ["Si", 0.1667, 0.6667, 0.1554], ["Si", 0.3333, 0.0, 0.1554], ["Si", 0.1667, 0.1667, 0.1554], ["Si", 0.3333, 0.5, 0.1554], ["Si", 0.5, 0.8333, 0.1554], ["Si", 0.5, 0.3333, 0.1554], ["Si", 0.6667, 0.6667, 0.1554], ["Si", 0.8333, 0.0, 0.1554], ["Si", 0.6667, 0.1667, 0.1554], ["Si", 0.8333, 0.5, 0.1554], ["Si", 0.0, 0.8333, 0.1554], ["Si", 0.0, 0.3333, 0.1554], ["C", 1.0, 0.5, 0.1683], ["C", 0.1667, 0.8333, 0.1683], ["C", 0.0, 0.0, 0.1683], ["C", 0.1667, 0.3333, 0.1683], ["C", 0.3333, 0.6667, 0.1683], ["C", 0.3333, 0.1667, 0.1683], ["C", 0.5, 0.5, 0.1683], ["C", 0.6667, 0.8333, 0.1683], ["C", 0.5, 1.0, 0.1683], ["C", 0.6667, 0.3333, 0.1683], ["C", 0.8333, 0.6667, 0.1683], ["C", 0.8333, 0.1667, 0.1683], ["Si", 1.0, 0.5, 0.2072], ["Si", 0.1667, 0.8333, 0.2072], ["Si", 0.0, 0.0, 0.2072], ["Si", 0.1667, 0.3333, 0.2072], ["Si", 0.3333, 0.6667, 0.2072], ["Si", 0.3333, 0.1667, 0.2072], ["Si", 0.5, 0.5, 0.2072], ["Si", 0.6667, 0.8333, 0.2072], ["Si", 0.5, 1.0, 0.2072], ["Si", 0.6667, 0.3333, 0.2072], ["Si", 0.8333, 0.6667, 0.2072], ["Si", 0.8333, 0.1667, 0.2072], ["C", 0.1667, 0.6667, 0.2202], ["C", 0.3333, 0.0, 0.2202], ["C", 0.1667, 0.1667, 0.2202], ["C", 0.3333, 0.5, 0.2202], ["C", 0.5, 0.8333, 0.2202], ["C", 0.5, 0.3333, 0.2202], ["C", 0.6667, 0.6667, 0.2202], ["C", 0.8333, 0.0, 0.2202], ["C", 0.6667, 0.1667, 0.2202], ["C", 0.8333, 0.5, 0.2202], ["C", 0.0, 0.8333, 0.2202], ["C", 0.0, 0.3333, 0.2202], ["H", 0.1667, 0.6667, 0.2422], ["H", 0.3333, 0.0, 0.2422], ["H", 0.1667, 0.1667, 0.2422], ["H", 0.3333, 0.5, 0.2422], ["H", 0.5, 0.8333, 0.2422], ["H", 0.5, 0.3333, 0.2422], ["H", 0.6667, 0.6667, 0.2422], ["H", 0.8333, 0.0, 0.2422], ["H", 0.6667, 0.1667, 0.2422], ["H", 0.8333, 0.5, 0.2422], ["H", 0.0, 0.8333, 0.2422], ["H", 0.0, 0.3333, 0.2422], ["O", 0.6306, 0.4416, 0.8842], ["Hf", 0.2186, 0.0222, 0.6234], ["O", 0.3995, 0.1861, 0.912], ["Sr", 0.646, 0.9673, 0.8943], ["O", 0.7121, 0.4699, 0.76], ["O", 0.6671, 0.1891, 0.9144], ["O", 0.9, 0.2124, 0.7038], ["Hf", 0.732, 0.9831, 0.6868], ["O", 0.5124, 0.0273, 0.5964], ["Sr", 0.1997, 0.1949, 0.936], ["O", 0.0845, 0.87, 0.6511], ["O", 0.1037, 0.391, 0.8358], ["O", 0.11, 0.2799, 0.595], ["O", 0.7981, 0.1479, 0.8604], ["Hf", 0.639, 0.1867, 0.6246], ["O", 0.459, 0.4757, 0.8515], ["O", 0.7017, 0.0893, 0.6499], ["O", 0.6434, 0.6899, 0.9116], ["Sr", 0.5792, 0.8924, 0.7584], ["Sr", 0.8497, 0.3892, 0.7245], ["O", 0.4949, 0.5056, 0.9639], ["O", 0.764, 0.8554, 0.7823], ["O", 0.9512, 0.0605, 0.8986], ["Hf", 0.4565, 0.2815, 0.6638], ["O", 0.0249, 0.7978, 0.7684], ["O", 0.9386, 0.0302, 0.6712], ["Hf", 0.0168, 0.4141, 0.8011], ["O", 0.7989, 0.1992, 0.5968], ["Sr", 0.7973, 0.3671, 0.8668], ["Sr", 0.0625, 0.9508, 0.8667], ["O", 0.8449, 0.6621, 0.5989], ["O", 0.2191, 0.3884, 0.7205], ["O", 0.1592, 0.3455, 0.7783], ["O", 0.2316, 0.2956, 0.8838], ["O", 0.8804, 0.2937, 0.7698], ["O", 0.1164, 0.1062, 0.7144], ["Sr", 0.2629, 0.2898, 0.8183], ["Sr", 0.4468, 0.3598, 0.7455], ["Hf", 0.0632, 0.9404, 0.6882], ["O", 0.3434, 0.9148, 0.7524], ["O", 0.491, 0.9903, 0.9656], ["Sr", 0.7501, 0.9688, 0.8241], ["O", 0.7606, 0.9195, 0.7232], ["Hf", 0.412, 0.2874, 0.8763], ["O", 0.476, 0.242, 0.7027], ["O", 0.0327, 0.0225, 0.9674], ["O", 0.4714, 0.4721, 0.6638], ["O", 0.4411, 0.6225, 0.7464], ["Hf", 0.5169, 0.1526, 0.9428], ["Sr", 0.7737, 0.7234, 0.7427], ["O", 0.3331, 0.6646, 0.9674], ["Sr", 0.4844, 0.8468, 0.6292], ["Sr", 0.9059, 0.083, 0.6223], ["O", 0.0429, 0.9971, 0.5984], ["Hf", 0.448, 0.0509, 0.7192], ["O", 0.6, 0.0715, 0.7985], ["O", 0.5327, 0.9498, 0.7018], ["O", 0.1233, 0.5957, 0.7286], ["O", 0.8319, 0.4186, 0.8133], ["Sr", 0.3525, 0.0023, 0.8023], ["O", 0.6776, 0.846, 0.6008], ["O", 0.0043, 0.492, 0.5967], ["Hf", 0.484, 0.6682, 0.9431], ["O", 0.617, 0.1781, 0.7438], ["Sr", 0.6868, 0.5013, 0.9346], ["O", 0.6397, 0.8195, 0.9659], ["Sr", 0.2889, 0.5567, 0.8712], ["O", 0.3622, 0.1755, 0.9666], ["O", 0.8114, 0.1222, 0.9663], ["O", 0.5047, 0.4998, 0.5983], ["Sr", 0.9268, 0.3055, 0.9369], ["O", 0.2386, 0.9332, 0.7051], ["Hf", 0.23, 0.5173, 0.7521], ["O", 0.4267, 0.0909, 0.6422], ["O", 0.9631, 0.7602, 0.7108], ["O", 0.5875, 0.7848, 0.8585], ["O", 0.0246, 0.404, 0.8898], ["O", 0.1892, 0.848, 0.5989], ["Sr", 0.6721, 0.6445, 0.6322], ["O", 0.1555, 0.5972, 0.7845], ["Sr", 0.8517, 0.892, 0.9393], ["Sr", 0.8418, 0.6589, 0.8021], ["O", 0.3311, 0.1311, 0.8485], ["O", 0.3332, 0.6586, 0.5994], ["O", 0.023, 0.099, 0.8381], ["O", 0.8315, 0.6834, 0.965], ["O", 0.1741, 0.8485, 0.9656], ["Sr", 0.285, 0.4317, 0.6245], ["O", 0.8359, 0.7246, 0.8514], ["O", 0.9912, 0.5067, 0.9649], ["O", 0.1612, 0.4273, 0.666], ["O", 0.3872, 0.7089, 0.912], ["O", 0.2339, 0.1774, 0.6549], ["Sr", 0.9601, 0.1138, 0.7516], ["O", 0.6555, 0.3617, 0.6435], ["O", 0.1585, 0.3453, 0.9644], ["O", 0.4607, 0.2438, 0.7871], ["Hf", 0.1343, 0.7846, 0.7378], ["Sr", 0.0086, 0.6356, 0.6294], ["Hf", 0.0906, 0.2538, 0.6894], ["O", 0.3427, 0.1805, 0.5961], ["Hf", 0.6438, 0.6409, 0.8698], ["O", 0.661, 0.3192, 0.966], ["Sr", 0.392, 0.6082, 0.6911], ["Hf", 0.6695, 0.2729, 0.7822], ["O", 0.6175, 0.7977, 0.6659], ["Sr", 0.1699, 0.6875, 0.9365], ["Hf", 0.0063, 0.2223, 0.8696]]}, "structure_after_r2scan": {"lattice_angstrom": [[9.228, 5.328, 0.0], [-9.228, 5.328, 0.0], [0.0, 0.0, 48.604]], "sites_fractional": [["Si", 0.0039, 0.4984, 0.5645], ["Si", 0.1708, 0.8332, 0.5645], ["Si", 0.0114, 0.0, 0.5648], ["Si", 0.154, 0.3213, 0.5637], ["Si", 0.3311, 0.6627, 0.5659], ["Si", 0.3351, 0.1695, 0.5628], ["Si", 0.4993, 0.5023, 0.5654], ["Si", 0.6693, 0.8363, 0.5668], ["Si", 0.4989, 0.0022, 0.5627], ["Si", 0.6678, 0.3363, 0.5552], ["Si", 0.8346, 0.6672, 0.5654], ["Si", 0.8304, 0.1772, 0.5638], ["C", 0.1687, 0.6673, 0.5515], ["C", 0.3332, 0.0011, 0.5505], ["C", 0.1687, 0.1653, 0.5498], ["C", 0.3287, 0.4951, 0.5522], ["C", 0.5009, 0.8335, 0.5525], ["C", 0.501, 0.3371, 0.5506], ["C", 0.6679, 0.6692, 0.5524], ["C", 0.8384, 0.0057, 0.5542], ["C", 0.6637, 0.1667, 0.5489], ["C", 0.8363, 0.5021, 0.551], ["C", 0.0018, 0.831, 0.5515], ["C", 0.997, 0.3333, 0.5497], ["Si", 0.1675, 0.6667, 0.5126], ["Si", 0.3322, 0.9991, 0.512], ["Si", 0.1665, 0.1658, 0.5118], ["Si", 0.3322, 0.4993, 0.513], ["Si", 0.4996, 0.8323, 0.5129], ["Si", 0.4993, 0.3341, 0.5111], ["Si", 0.6668, 0.6679, 0.5131], ["Si", 0.835, 0.0012, 0.5133], ["Si", 0.6663, 0.166, 0.5104], ["Si", 0.8347, 0.5012, 0.5114], ["Si", 0.0003, 0.833, 0.5126], ["Si", 0.9999, 0.3333, 0.5118], ["C", 0.1667, 0.5, 0.4992], ["C", 0.3333, 0.8333, 0.4992], ["C", 0.1667, 1.0, 0.4992], ["C", 0.3333, 0.3333, 0.4992], ["C", 0.5, 0.6667, 0.4992], ["C", 0.5, 0.1667, 0.4992], ["C", 0.6667, 0.5, 0.4992], ["C", 0.8333, 0.8333, 0.4992], ["C", 0.6667, 1.0, 0.4992], ["C", 0.8333, 0.3333, 0.4992], ["C", 0.0, 0.6667, 0.4992], ["C", 0.0, 0.1667, 0.4992], ["Si", 0.1667, 0.5, 0.4602], ["Si", 0.3333, 0.8333, 0.4602], ["Si", 0.1667, 1.0, 0.4602], ["Si", 0.3333, 0.3333, 0.4602], ["Si", 0.5, 0.6667, 0.4602], ["Si", 0.5, 0.1667, 0.4602], ["Si", 0.6667, 0.5, 0.4602], ["Si", 0.8333, 0.8333, 0.4602], ["Si", 0.6667, 1.0, 0.4602], ["Si", 0.8333, 0.3333, 0.4602], ["Si", 0.0, 0.6667, 0.4602], ["Si", 0.0, 0.1667, 0.4602], ["C", 0.1667, 0.6667, 0.4472], ["C", 0.3333, 0.0, 0.4472], ["C", 0.1667, 0.1667, 0.4472], ["C", 0.3333, 0.5, 0.4472], ["C", 0.5, 0.8333, 0.4472], ["C", 0.5, 0.3333, 0.4472], ["C", 0.6667, 0.6667, 0.4472], ["C", 0.8333, 0.0, 0.4472], ["C", 0.6667, 0.1667, 0.4472], ["C", 0.8333, 0.5, 0.4472], ["C", 0.0, 0.8333, 0.4472], ["C", 0.0, 0.3333, 0.4472], ["Si", 0.1667, 0.6667, 0.4084], ["Si", 0.3333, 0.0, 0.4084], ["Si", 0.1667, 0.1667, 0.4084], ["Si", 0.3333, 0.5, 0.4084], ["Si", 0.5, 0.8333, 0.4084], ["Si", 0.5, 0.3333, 0.4084], ["Si", 0.6667, 0.6667, 0.4084], ["Si", 0.8333, 0.0, 0.4084], ["Si", 0.6667, 0.1667, 0.4084], ["Si", 0.8333, 0.5, 0.4084], ["Si", 0.0, 0.8333, 0.4084], ["Si", 0.0, 0.3333, 0.4084], ["C", 1.0, 0.5, 0.3956], ["C", 0.1667, 0.8333, 0.3956], ["C", 0.0, 0.0, 0.3956], ["C", 0.1667, 0.3333, 0.3956], ["C", 0.3333, 0.6667, 0.3956], ["C", 0.3333, 0.1667, 0.3956], ["C", 0.5, 0.5, 0.3956], ["C", 0.6667, 0.8333, 0.3956], ["C", 0.5, 1.0, 0.3956], ["C", 0.6667, 0.3333, 0.3956], ["C", 0.8333, 0.6667, 0.3956], ["C", 0.8333, 0.1667, 0.3956], ["Si", 1.0, 0.5, 0.3566], ["Si", 0.1667, 0.8333, 0.3566], ["Si", 0.0, 0.0, 0.3566], ["Si", 0.1667, 0.3333, 0.3566], ["Si", 0.3333, 0.6667, 0.3566], ["Si", 0.3333, 0.1667, 0.3566], ["Si", 0.5, 0.5, 0.3566], ["Si", 0.6667, 0.8333, 0.3566], ["Si", 0.5, 1.0, 0.3566], ["Si", 0.6667, 0.3333, 0.3566], ["Si", 0.8333, 0.6667, 0.3566], ["Si", 0.8333, 0.1667, 0.3566], ["C", 0.1667, 0.6667, 0.3436], ["C", 0.3333, 0.0, 0.3436], ["C", 0.1667, 0.1667, 0.3436], ["C", 0.3333, 0.5, 0.3436], ["C", 0.5, 0.8333, 0.3436], ["C", 0.5, 0.3333, 0.3436], ["C", 0.6667, 0.6667, 0.3436], ["C", 0.8333, 0.0, 0.3436], ["C", 0.6667, 0.1667, 0.3436], ["C", 0.8333, 0.5, 0.3436], ["C", 0.0, 0.8333, 0.3436], ["C", 0.0, 0.3333, 0.3436], ["H", 0.1667, 0.6667, 0.3216], ["H", 0.3333, 0.0, 0.3216], ["H", 0.1667, 0.1667, 0.3216], ["H", 0.3333, 0.5, 0.3216], ["H", 0.5, 0.8333, 0.3216], ["H", 0.5, 0.3333, 0.3216], ["H", 0.6667, 0.6667, 0.3216], ["H", 0.8333, 0.0, 0.3216], ["H", 0.6667, 0.1667, 0.3216], ["H", 0.8333, 0.5, 0.3216], ["H", 0.0, 0.8333, 0.3216], ["H", 0.0, 0.3333, 0.3216], ["Si", 0.996, 0.5007, 0.9987], ["Si", 0.1667, 0.8373, 0.9989], ["Si", 0.0083, 0.0039, 0.0007], ["Si", 0.1636, 0.3349, 0.9982], ["Si", 0.3301, 0.6641, 0.0019], ["Si", 0.3375, 0.1668, 0.0005], ["Si", 0.4983, 0.4979, 0.9998], ["Si", 0.6619, 0.8304, 0.0012], ["Si", 0.4961, 0.9954, 0.0005], ["Si", 0.6668, 0.3301, 0.0008], ["Si", 0.8357, 0.6734, 0.9992], ["Si", 0.8275, 0.1543, 0.9991], ["C", 0.1641, 0.6663, 0.0123], ["C", 0.3333, 0.9996, 0.0134], ["C", 0.172, 0.1724, 0.0128], ["C", 0.3322, 0.498, 0.0127], ["C", 0.4975, 0.8318, 0.0136], ["C", 0.5022, 0.3347, 0.0128], ["C", 0.6643, 0.6648, 0.0126], ["C", 0.8333, 0.9941, 0.0131], ["C", 0.6648, 0.1626, 0.0128], ["C", 0.8313, 0.5015, 0.012], ["C", 0.0014, 0.8344, 0.0133], ["C", 0.9947, 0.3305, 0.0114], ["Si", 0.1657, 0.6665, 0.0514], ["Si", 0.333, 0.9997, 0.0518], ["Si", 0.168, 0.1681, 0.0515], ["Si", 0.3329, 0.4989, 0.0517], ["Si", 0.4996, 0.8334, 0.0522], ["Si", 0.5004, 0.3339, 0.0518], ["Si", 0.6664, 0.6662, 0.0517], ["Si", 0.8334, 0.9986, 0.0518], ["Si", 0.6664, 0.166, 0.0517], ["Si", 0.8331, 0.5004, 0.0513], ["Si", 0.0003, 0.8333, 0.0517], ["Si", 0.9989, 0.3327, 0.0509], ["C", 0.1667, 0.5, 0.0646], ["C", 0.3333, 0.8333, 0.0646], ["C", 0.1667, 1.0, 0.0646], ["C", 0.3333, 0.3333, 0.0646], ["C", 0.5, 0.6667, 0.0646], ["C", 0.5, 0.1667, 0.0646], ["C", 0.6667, 0.5, 0.0646], ["C", 0.8333, 0.8333, 0.0646], ["C", 0.6667, 1.0, 0.0646], ["C", 0.8333, 0.3333, 0.0646], ["C", 0.0, 0.6667, 0.0646], ["C", 0.0, 0.1667, 0.0646], ["Si", 0.1667, 0.5, 0.1036], ["Si", 0.3333, 0.8333, 0.1036], ["Si", 0.1667, 1.0, 0.1036], ["Si", 0.3333, 0.3333, 0.1036], ["Si", 0.5, 0.6667, 0.1036], ["Si", 0.5, 0.1667, 0.1036], ["Si", 0.6667, 0.5, 0.1036], ["Si", 0.8333, 0.8333, 0.1036], ["Si", 0.6667, 1.0, 0.1036], ["Si", 0.8333, 0.3333, 0.1036], ["Si", 0.0, 0.6667, 0.1036], ["Si", 0.0, 0.1667, 0.1036], ["C", 0.1667, 0.6667, 0.1166], ["C", 0.3333, 0.0, 0.1166], ["C", 0.1667, 0.1667, 0.1166], ["C", 0.3333, 0.5, 0.1166], ["C", 0.5, 0.8333, 0.1166], ["C", 0.5, 0.3333, 0.1166], ["C", 0.6667, 0.6667, 0.1166], ["C", 0.8333, 0.0, 0.1166], ["C", 0.6667, 0.1667, 0.1166], ["C", 0.8333, 0.5, 0.1166], ["C", 0.0, 0.8333, 0.1166], ["C", 0.0, 0.3333, 0.1166], ["Si", 0.1667, 0.6667, 0.1554], ["Si", 0.3333, 0.0, 0.1554], ["Si", 0.1667, 0.1667, 0.1554], ["Si", 0.3333, 0.5, 0.1554], ["Si", 0.5, 0.8333, 0.1554], ["Si", 0.5, 0.3333, 0.1554], ["Si", 0.6667, 0.6667, 0.1554], ["Si", 0.8333, 0.0, 0.1554], ["Si", 0.6667, 0.1667, 0.1554], ["Si", 0.8333, 0.5, 0.1554], ["Si", 0.0, 0.8333, 0.1554], ["Si", 0.0, 0.3333, 0.1554], ["C", 1.0, 0.5, 0.1683], ["C", 0.1667, 0.8333, 0.1683], ["C", 0.0, 0.0, 0.1683], ["C", 0.1667, 0.3333, 0.1683], ["C", 0.3333, 0.6667, 0.1683], ["C", 0.3333, 0.1667, 0.1683], ["C", 0.5, 0.5, 0.1683], ["C", 0.6667, 0.8333, 0.1683], ["C", 0.5, 1.0, 0.1683], ["C", 0.6667, 0.3333, 0.1683], ["C", 0.8333, 0.6667, 0.1683], ["C", 0.8333, 0.1667, 0.1683], ["Si", 1.0, 0.5, 0.2072], ["Si", 0.1667, 0.8333, 0.2072], ["Si", 0.0, 0.0, 0.2072], ["Si", 0.1667, 0.3333, 0.2072], ["Si", 0.3333, 0.6667, 0.2072], ["Si", 0.3333, 0.1667, 0.2072], ["Si", 0.5, 0.5, 0.2072], ["Si", 0.6667, 0.8333, 0.2072], ["Si", 0.5, 1.0, 0.2072], ["Si", 0.6667, 0.3333, 0.2072], ["Si", 0.8333, 0.6667, 0.2072], ["Si", 0.8333, 0.1667, 0.2072], ["C", 0.1667, 0.6667, 0.2202], ["C", 0.3333, 0.0, 0.2202], ["C", 0.1667, 0.1667, 0.2202], ["C", 0.3333, 0.5, 0.2202], ["C", 0.5, 0.8333, 0.2202], ["C", 0.5, 0.3333, 0.2202], ["C", 0.6667, 0.6667, 0.2202], ["C", 0.8333, 0.0, 0.2202], ["C", 0.6667, 0.1667, 0.2202], ["C", 0.8333, 0.5, 0.2202], ["C", 0.0, 0.8333, 0.2202], ["C", 0.0, 0.3333, 0.2202], ["H", 0.1667, 0.6667, 0.2422], ["H", 0.3333, 0.0, 0.2422], ["H", 0.1667, 0.1667, 0.2422], ["H", 0.3333, 0.5, 0.2422], ["H", 0.5, 0.8333, 0.2422], ["H", 0.5, 0.3333, 0.2422], ["H", 0.6667, 0.6667, 0.2422], ["H", 0.8333, 0.0, 0.2422], ["H", 0.6667, 0.1667, 0.2422], ["H", 0.8333, 0.5, 0.2422], ["H", 0.0, 0.8333, 0.2422], ["H", 0.0, 0.3333, 0.2422], ["O", 0.6245, 0.432, 0.887], ["Hf", 0.2187, 0.0197, 0.6223], ["O", 0.3858, 0.156, 0.9112], ["Sr", 0.6383, 0.9546, 0.8954], ["O", 0.733, 0.4901, 0.7653], ["O", 0.6658, 0.1838, 0.9144], ["O", 0.8513, 0.2199, 0.6971], ["Hf", 0.7257, 0.9901, 0.6859], ["O", 0.5113, 0.0275, 0.5959], ["Sr", 0.2004, 0.1896, 0.9372], ["O", 0.0774, 0.8734, 0.6513], ["O", 0.1101, 0.3869, 0.8391], ["O", 0.1108, 0.2793, 0.5956], ["O", 0.8001, 0.1387, 0.862], ["Hf", 0.638, 0.1865, 0.6236], ["O", 0.4611, 0.469, 0.8527], ["O", 0.6943, 0.0825, 0.6483], ["O", 0.6463, 0.6858, 0.9116], ["Sr", 0.6033, 0.9394, 0.7576], ["Sr", 0.8632, 0.396, 0.7292], ["O", 0.4983, 0.5024, 0.9643], ["O", 0.7791, 0.8951, 0.7805], ["O", 0.9598, 0.0548, 0.8994], ["Hf", 0.4605, 0.285, 0.6628], ["O", 0.0551, 0.8463, 0.7708], ["O", 0.9411, 0.0551, 0.6713], ["Hf", 0.0109, 0.3947, 0.8053], ["O", 0.7977, 0.1984, 0.5965], ["Sr", 0.7874, 0.3483, 0.8713], ["Sr", 0.062, 0.9485, 0.8674], ["O", 0.8413, 0.66, 0.5986], ["O", 0.0949, 0.3739, 0.7282], ["O", 0.1617, 0.3552, 0.7822], ["O", 0.2368, 0.294, 0.8859], ["O", 0.8673, 0.2702, 0.7746], ["O", 0.132, 0.1543, 0.7127], ["Sr", 0.273, 0.2935, 0.8201], ["Sr", 0.4782, 0.3797, 0.7482], ["Hf", 0.0861, 0.9852, 0.6853], ["O", 0.3549, 0.9458, 0.7519], ["O", 0.4907, 0.9877, 0.966], ["Sr", 0.7511, 0.9659, 0.8252], ["O", 0.7726, 0.9416, 0.7228], ["Hf", 0.4103, 0.2757, 0.8779], ["O", 0.4998, 0.2698, 0.7023], ["O", 0.0329, 0.0216, 0.968], ["O", 0.4674, 0.4715, 0.6629], ["O", 0.4124, 0.5906, 0.744], ["Hf", 0.5141, 0.1471, 0.9434], ["Sr", 0.7911, 0.7527, 0.745], ["O", 0.3359, 0.6609, 0.9678], ["Sr", 0.4793, 0.8461, 0.6282], ["Sr", 0.9005, 0.0769, 0.621], ["O", 0.0434, 0.996, 0.5982], ["Hf", 0.4619, 0.0754, 0.7184], ["O", 0.5891, 0.0711, 0.801], ["O", 0.5354, 0.957, 0.704], ["O", 0.1294, 0.6373, 0.7337], ["O", 0.8274, 0.4037, 0.8177], ["Sr", 0.3403, 0.0059, 0.8012], ["O", 0.6751, 0.8442, 0.6007], ["O", 0.0046, 0.4912, 0.5971], ["Hf", 0.4857, 0.6625, 0.9439], ["O", 0.6178, 0.1986, 0.7464], ["Sr", 0.704, 0.5068, 0.9367], ["O", 0.6359, 0.8143, 0.9665], ["Sr", 0.295, 0.5509, 0.8731], ["O", 0.365, 0.174, 0.967], ["O", 0.81, 0.1177, 0.9666], ["O", 0.4967, 0.4956, 0.5985], ["Sr", 0.9338, 0.3057, 0.9389], ["O", 0.2562, 0.9762, 0.7044], ["Hf", 0.2103, 0.5242, 0.7551], ["O", 0.4298, 0.0893, 0.6423], ["O", 0.9809, 0.8145, 0.7121], ["O", 0.5918, 0.7767, 0.8587], ["O", 0.0226, 0.3965, 0.8914], ["O", 0.1885, 0.8449, 0.5989], ["Sr", 0.6677, 0.6436, 0.6308], ["O", 0.1252, 0.5867, 0.7898], ["Sr", 0.8492, 0.8973, 0.9408], ["Sr", 0.8883, 0.6531, 0.8032], ["O", 0.3278, 0.1236, 0.849], ["O", 0.3302, 0.6569, 0.5994], ["O", 0.0257, 0.098, 0.8391], ["O", 0.8347, 0.6912, 0.9658], ["O", 0.1728, 0.8491, 0.966], ["Sr", 0.2795, 0.4371, 0.6248], ["O", 0.8427, 0.7123, 0.8528], ["O", 0.989, 0.5086, 0.965], ["O", 0.1701, 0.4423, 0.6698], ["O", 0.3942, 0.7129, 0.9124], ["O", 0.2372, 0.1653, 0.6555], ["Sr", 0.9813, 0.121, 0.7553], ["O", 0.6547, 0.3644, 0.6418], ["O", 0.1606, 0.3443, 0.9647], ["O", 0.4653, 0.2561, 0.7899], ["Hf", 0.1453, 0.8279, 0.737], ["Sr", 0.0042, 0.6386, 0.6285], ["Hf", 0.0544, 0.267, 0.6914], ["O", 0.3438, 0.1789, 0.5962], ["Hf", 0.6475, 0.6322, 0.8704], ["O", 0.6604, 0.315, 0.9662], ["Sr", 0.4047, 0.6143, 0.6918], ["Hf", 0.6702, 0.2739, 0.7867], ["O", 0.6124, 0.7988, 0.6664], ["Sr", 0.1778, 0.6897, 0.9383], ["Hf", 0.0086, 0.2179, 0.8714]]}, "definitions": "The barrier for holes is the channel's valence edge less the insulator's, and that for electrons is the insulator's conduction edge less the channel's. By our own rule, the glass's valence edge passes over one filled level for every 20 anions, which in oxides usually puts it 0.2 to 0.7 eV under the highest, and with nitrogen can put it further. Its conduction edge passes over up to as many empty levels that are spread over fewer than ten atoms.", "run_times": ["r²SCAN and HSE06 on the channel's crystal (8 atoms): 8 s on 16 vCPUs (Intel Xeon).", "melt, quench and vibrations of the glass with PET-MAD, 6 runs (101 atoms): 1,459 to 1,551 s each on 4 vCPUs (AMD EPYC).", "r²SCAN relaxation of the glass in the DFT code, 6 runs (101 atoms): 190 to 636 s each on 16 vCPUs (AMD EPYC, Intel Xeon).", "levels of the glass in the DFT code, once with HSE06 and twice with dielectric-dependent PBE0, 6 runs (101 atoms): 449 to 887 s each on 16 vCPUs (AMD EPYC, Intel Xeon).", "melt and quench of the insulator on the channel with PET-MAD, 10 runs (276 atoms): 640 to 2,003 s each on 16 vCPUs (AMD EPYC, Intel Xeon).", "r²SCAN relaxation of the stack in the DFT code, 10 runs (372 atoms): 292 to 755 s each on 16 vCPUs (AMD EPYC, Intel Xeon)."]}